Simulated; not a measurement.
{"formula": "CrNi6Ir", "space_group": "I4/mmm", "property": "relaxed structure and formation energy", "method": {"name": "r²SCAN", "program": "dft", "known_error": "On magnetic metals in our tests, it missed measured formation enthalpies by 0.08 eV per atom and volumes by 2% on average. Its competing phases and elements may have used any of our builds. Put on one zero, their energies agreed within 0.13 meV per atom in nine of ten, but about one magnetic run in fifty ended in another state."}, "notes": ["A learned potential took the relaxation's first steps, and DFT finished it. No distortion of lower symmetry was looked for, except any that an order of spins or orbitals brings, so the crystal may be unstable against one.", "The values with spin–orbit coupling rest on a further run, with no atom moved and the spins started along c. All the others leave it out.", "The hull is built from a list of measured and predicted phases of these elements, in the same method. Most of those were relaxed by a learned potential and then loosely by DFT, which in a few left the potential's cell as it was.", "In our tests the cohesive energies of 22 transition metals missed by 0.4 eV per atom on average, and a compound carries its elements' errors in proportion.", "The states at the Fermi level are averaged over about 0.1 eV.", "A label such as Ni1 counts that element's sites, in the structure's order.", "The formation energy is relative to antiferromagnetic bcc Cr, ferromagnetic fcc Ni and fcc Ir.", "Our list of phases has no other structure of this formula, so none was compared.", "r²SCAN puts the magnetic metals Cr, Fe and Co too low in energy beside many of their compounds, so one that has been made can seem unstable, most of all where that element is among its competing phases. In our tests, the formation energies of CoSb, Co₂P, Zr₂Co, HfCo₂, FeGe, FeSi and Cr₃Si lay about 0.1 to 0.2 eV per atom above measured ones, but those of Pt's alloys with Cr or Fe (CrPt₃, FePt, FePt₃ and Fe₃Pt) lay about as far below.", "r²SCAN can give a metal moments that are too large, or that the real one lacks, and can choose the wrong order."], "values": {"formation_energy_eV_per_atom": -0.006, "energy_above_hull_meV_per_atom": 57, "cohesive_energy_eV_per_atom": 4.82, "band_gap_eV": 0.0, "states_at_fermi_level_per_eV_per_atom": 1.28, "unenhanced_sommerfeld_coefficient_mJ_per_K2_per_mol_of_atoms": 3.01, "density_g_per_cm3": 10.96, "volume_Å3_per_atom": 11.29, "magnetic_order": "ferrimagnetic", "kind_of_order_is_decided_in_this_method": true, "net_moment_μB_per_formula_unit": 1.18, "formation_energy_with_spin_orbit_eV_per_atom": -0.007, "band_gap_with_spin_orbit_eV": 0.0, "states_at_fermi_level_with_spin_orbit_per_eV_per_atom": 1.29, "dimensions_of_bonding": 3, "is_polar": false, "nearest_neighbours_Å": {"Ni–Ni": 2.46, "Cr–Ir": 2.53}, "neighbours": {"Cr": "4 Ir at 2.53 Å and 8 Ni at 2.56 Å [cuboctahedron]", "Ni1": "12 Ni (8 at 2.46 and 4 at 2.53 Å) [cuboctahedron]", "Ni2": "8 Ni (4 at 2.46 and 4 at 2.53 Å), 2 Cr at 2.56 Å and 2 Ir at 2.56 Å [cuboctahedron]", "Ir": "4 Cr at 2.53 Å and 8 Ni at 2.56 Å [cuboctahedron]"}, "shortest_distances_of_other_pairs_Å": {"Cr–Cr": 3.58, "Ir–Ir": 3.58}, "lowest_mixture_of_other_formulas": [{"formula": "Ni", "share_of_atoms": 0.75}, {"formula": "CrIr", "space_group": "Pmma", "share_of_atoms": 0.25, "formation_energy_eV_per_atom": -0.249, "structure_is_by_analogy": true}], "energy_above_that_mixture_meV_per_atom": 57}, "structure": {"cell": {"a": 3.582, "c": 14.082}, "sites": [["Cr", "2a", 0, 0, 0], ["Ni", "4e", 0, 0, 0.2496], ["Ni", "8g", 0, 0.5, 0.1303], ["Ir", "2b", 0, 0, 0.5]], "relaxed_in": "r²SCAN", "before_relaxation": {"source": "a calculated one from the Alexandria database", "space_group": "I4/mmm", "cell": {"a": 3.605, "c": 14.168}, "sites": [["Cr", "2a", 0, 0, 0], ["Ni", "4e", 0, 0, 0.2503], ["Ni", "8g", 0, 0.5, 0.1279], ["Ir", "2b", 0, 0, 0.5]]}}, "run_times": {"relaxation_and_ground_state": ["The learned potential PET-OMat, first guess at the structure, which DFT may not use (8 atoms): 9 s on 4 vCPUs (AMD EPYC).", "r²SCAN single point, 9 runs (8 atoms): from 10 s (400 k-points, light settings) to 40 s (1,125 k-points, spin-polarised) on 4 vCPUs, summing to 3.0 min.", "r²SCAN single point, 3 runs (16 atoms, spin-polarised): from 24 s (288 k-points, light settings) to 73 s (480 k-points) on 16 vCPUs (AMD EPYC), summing to 2.6 min.", "r²SCAN relaxation, 2 runs (8 atoms, 512 k-points, spin-polarised, 6 steps): 14 to 17 s each on 16 vCPUs (AMD EPYC).", "r²SCAN single point, 4 runs (16 atoms, spin-polarised, light settings): from 15 s to 1.7 min (both of those: 200 k-points) on 16 vCPUs (AMD EPYC), summing to 4.3 min.", "r²SCAN single point, 2 runs (16 atoms, 196 k-points, spin-polarised, light settings): 62 to 80 s each on 4 vCPUs.", "r²SCAN relaxation, 2 runs (16 atoms, 216 k-points, spin-polarised, 8 steps): 96 s to 2.8 min each on 16 vCPUs (AMD EPYC).", "r²SCAN single point with band energies (8 atoms, 1,125 k-points, bands at 223 k-points, spin-polarised): 20 s on 16 vCPUs (AMD EPYC).", "r²SCAN single point with density of states (8 atoms, 243 k-points, 1,944-point k-mesh for the density of states, spin-polarised): 12 s on 16 vCPUs (AMD EPYC).", "r²SCAN+SOC single point with density of states (8 atoms, 243 k-points, 1,944-point k-mesh for the density of states): 28 s on 16 vCPUs (AMD EPYC).", "Together these used 3.8 vCPU-hours."]}}